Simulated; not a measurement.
{"formula": "Hf2CuZn3", "space_group": "Fmmm", "property": "orbital make-up of the electronic states", "method": {"name": "r²SCAN, with Löwdin's projections of the states", "program": "our DFT code", "known_error": "In our tests on 61 crystals, our DFT code and VASP agreed within 0.05 eV on a centre and 1 point on a share nine times in ten, but another choice of orbitals often changes a share by 10 to 60% of itself, and typically moves a centre by 0.1 eV, or by 0.3 for an early metal's d and 0.7 for a metal's p."}, "notes": ["Our DFT code projects the states on free atoms' orbitals, made orthogonal by Löwdin's method, and our own script averages over energy, so counts and shares are approximate.", "A shell's centre is the mean energy of the middle 80% of its filled states, over all its element's atoms, and its marks are the means around their 10% and 90% points. Its count includes its share of the bonds, so a formally empty shell has one too.", "In our tests against measurement (in arXiv:1505.05245 and arXiv:2007.11150), r²SCAN put the d states of Zn and Cd 1.6 to 3.2 eV too high.", "Energies are from the Fermi level, and states are counted down to −12 eV, or −17 for Hf 5d and Zn 3d. A shell may have gaps between its marks, so its centre is a mean and needn't be a level. Weight in a distant band can pull a mark far out, and the centre too.", "Densities of states are of both spins, and are converged to about 5%, except beside narrow peaks and in dips. Those at the Fermi level are averaged over about 0.1 eV, so beside a steep edge they take in its tail.", "The rest of the states lies in shells that aren't named, such as most elements' outer s, or in no orbital, as between the atoms. Most metals' empty p shells aren't projected on, so their neighbours' counts and shares take in part of that weight.", "These states are calculated without spin–orbit coupling, which would split Hf 5d."], "structure": {"cell": {"a": 6.166, "b": 8.513, "c": 14.751}, "sites": [["Hf", "8f", 0.25, 0.25, 0.25], ["Hf", "8g", 0.2467, 0, 0], ["Cu", "8i", 0, 0, 0.1668], ["Zn", "8i", 0, 0, 0.3325], ["Zn", "16m", 0, 0.2485, 0.0838]], "relaxed_in": "r²SCAN", "starting_structure": "a calculated one from the Alexandria database"}, "values": {"filled_shells": {"Hf 5d": {"electrons_per_atom": 3.6, "centre_eV": -2.12, "lower_mark_eV": -5.9, "upper_mark_eV": -0.3}, "Cu 3d": {"electrons_per_atom": 9.7, "centre_eV": -3.32, "lower_mark_eV": -4.0, "upper_mark_eV": -2.6}, "Zn 3d": {"electrons_per_atom": 9.9, "centre_eV": -7.36, "lower_mark_eV": -7.8, "upper_mark_eV": -6.9}}, "states_at_the_fermi_level_per_eV_per_atom": 0.66, "mean_states_per_eV_per_atom_in_ranges_from_the_fermi_level": {"−1.5 to 0 eV": 0.61, "−0.3 to 0 eV": 0.71, "0 to 0.3 eV": 0.69, "0 to 1.5 eV": 0.4}, "shares_at_the_fermi_level_percent": {"Hf 5d": 70, "Cu 3d": 5, "Zn 3d": 2, "the rest": 23}, "states_at_the_fermi_level_per_eV_per_atom_of_its_element": {"Hf 5d": 1.39, "Cu 3d": 0.19, "Zn 3d": 0.023}}, "ground_state": {"method": "r²SCAN", "program": "our DFT code", "energy_above_hull_meV_per_atom": 43, "magnetic_order": "none"}, "notes_on_the_results": {"notes": ["Within 1.5 eV of the Fermi level the density of states, per eV and atom and averaged over about 0.1 eV, is highest (0.75) at −0.20 eV. It stays above half of that from −1.93 to +0.62 eV, which reaches beyond those 1.5 eV. Within 1.5 eV of the Fermi level it is lowest (0.24) at +1.25 eV."]}, "run_times": {"this_property": ["Our DFT code, r²SCAN single point with density of states (12 atoms, 8×8×8 k-mesh, 14×14×14 k-mesh for the density of states): 2.0 min on 16 vCPUs (Intel Xeon)."]}}